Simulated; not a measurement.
{"formula": "CoFe2O4", "space_group": "Imma", "property": "relaxed structure and ground state", "method": {"name": "BEEF-vdW", "program": "VASP 6.6.1", "in_general": "The crystal is relaxed with density functional theory in VASP, a plane-wave PAW code, using BEEF-vdW, a nonlocal van der Waals functional that was trained on molecules, solids and surfaces, with spin. DFT starts from a learned potential's guess (PET-MAD or PET-OMat) where that lies near the starting structure, and from the starting structure too where the guess goes far. A few collinear magnetic orders are tried wherever a moment survives, and the relaxation keeps the starting symmetry unless such an order lowers it. All this is at 0 K, for perfectly ordered crystals, without zero-point energy, spin–orbit coupling or a Hubbard U. VASP gives the energies, forces and stresses, and our own optimiser moves the atoms and the cell, with the stress corrected for the finite cutoff.", "caveats": ["The ground state's runs didn't search the filling of the open d or f shell, so a state of lower energy, perhaps with a gap, may have been missed.", "The real crystal is a cubic spinel that is mostly inverse, with Co and Fe mixed on the octahedral sites. This is an ordered model of the wholly inverse one, in Imma, whose a and b axes lie at 45° to the cube's."]}, "values": {"volume_Å3_per_atom": 10.64, "density_g_per_cm3": 5.23, "formation_energy_eV_per_atom": -1.21, "band_gap_eV": 0.0, "magnetic_order": "ferrimagnetic", "net_spin_moment_μB_per_formula_unit": 3.0, "largest_atomic_spin_moment_μB": 3.6}, "structure": {"cell": {"a": 5.982, "b": 5.885, "c": 8.463}, "sites": [["Co", "4a", 0, 0, 0], ["Fe", "4c", 0.25, 0.25, 0.25], ["Fe", "4e", 0, 0.25, 0.622], ["O", "8h", 0, 0.0113, 0.2483], ["O", "8i", 0.2416, 0.25, 0.0065]], "relaxed_in": "BEEF-vdW", "starting_structure": "a guess, made by putting its elements into the structure of NiFe2O4 from the Materials Project", "before_relaxation": {"space_group": "Imma", "cell": {"a": 5.936, "b": 5.939, "c": 8.341}, "sites": [["Co", "4a", 0, 0, 0], ["Fe", "4c", 0.25, 0.25, 0.25], ["Fe", "4e", 0, 0.25, 0.6225], ["O", "8h", 0, 0.0135, 0.2477], ["O", "8i", 0.2404, 0.25, 0.0084]]}}, "notes_on_the_results": {"notes": ["Relaxed CoFe₂O₄: space group Imma, 14 atoms in the primitive cell, 10.64 Å³ per atom, 5.23 g/cm³", "Neighbours: Co has 6 O (4 at 2.06 and 2 at 2.10 Å) [CoO₆ octahedron]. Fe1 has 6 O (4 at 2.05 and 2 at 2.06 Å) [FeO₆ octahedron, angles 86 to 94°]. Fe2 has 4 O at 1.89 Å [FeO₄ tetrahedron]. O1 has 3 Fe (1 at 1.89 and 2 at 2.05 Å) and 1 Co at 2.10 Å. O2 has 2 Fe at 1.89 and 2.06 Å and 2 Co at 2.06 Å. The shortest Co–Co distance is 2.94 Å, Co–Fe 2.98 Å and Fe–Fe 2.99 Å.", "Formation energy: −1.210 eV per atom, from ferromagnetic hcp Co (space group P6_3/mmc), ferromagnetic bcc Fe (space group Im-3m) and O₂ molecules.", "Magnetism: ferrimagnetic, with a net moment of 3.00 μB per formula unit (μ₀M = 0.469 T). Spins are parallel out to 2.99 Å, and opposed in all of the Fe1–Fe2 pairs at 3.48 Å and in all of the Co–Fe2 pairs at 3.49 Å. The moments within atomic spheres, whose radii are about 0.4 of each atom's shortest bond and so grow with it, are Co 2.45, Fe1 3.60, Fe2 −3.32, O1 0.09, O2 0.09 μB.", "This is the lowest state found from 31 collinear starts. On one structure close to the final one, rougher runs with fewer k-points give the states these energies in meV per Co or Fe atom, by the share of pairs that are opposed: this order (none of Co–Co at 2.94 Å, none of Co–Fe1 at 2.98 Å and all of Fe1–Fe2 at 3.48 Å), −384; none of Co–Co at 2.94 Å, all of Co–Fe1 at 2.98 Å and all of Fe1–Fe2 at 3.48 Å, −216; all of Co–Co at 2.94 Å, half of Co–Fe1 at 2.98 Å and half of Fe1–Fe2 at 3.48 Å, −204; Co opposed to Fe (none of Co–Co at 2.94 Å, all of Co–Fe1 at 2.98 Å and none of Fe1–Fe2 at 3.48 Å), −126; parallel, 0. With each relaxed and with the full k-points, this state lies 240 meV per Co or Fe atom below parallel spins. The list leaves out further states, from −176 up.", "Band gap (BEEF-vdW): none, so it is a metal. The density of states at the Fermi level, averaged over about 0.1 eV, is 0.37 per eV per atom. Its spin polarisation is 100%, in favour of the minority spin. It is a half-metal: the majority spin has a gap of 0.91 eV, with the Fermi level 0.25 eV above the gap's lower edge."]}, "run_times": {"this_calculation": ["The learned potential PET-OMat, first guess at the structure, which DFT may not use (14 atoms): 10 s on 4 vCPUs (Intel Xeon).", "VASP, BEEF-vdW single point, 32 runs (14 atoms): from 73 s (3×3×3 k-mesh, spin-polarised, light settings) to 82 min (5×5×5 k-mesh, spin-polarised, light settings) on 16 vCPUs, summing to 6.7 h.", "VASP, BEEF-vdW single point, 5 runs (28 atoms, 64 k-points, spin-polarised, light settings): 18 min to 1.9 h each on 32 vCPUs, summing to 6.5 h.", "The learned potential PET-OMat, finite-difference Hessian to precondition DFT's relaxation, 8 runs (14 atoms): 10 to 14 s each on 4 vCPUs, summing to 93 s.", "VASP, BEEF-vdW relaxation, 8 runs (14 atoms, spin-polarised): from 22 min (5×5×5 k-mesh, 5 steps) to 74 min (72 k-points, 13 steps) on 16 vCPUs, summing to 6.8 h.", "VASP, BEEF-vdW single point with band energies (14 atoms, 300 k-points, bands at 157 k-points, spin-polarised): 18 min on 16 vCPUs (AMD EPYC).", "Together these used 429 vCPU-hours."]}}